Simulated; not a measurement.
{"formula": "C6H6N10O8", "space_group": "P-1", "property": "relaxed structure and formation energy", "method": {"name": "r²SCAN+rVV10", "program": "dft", "known_error": "On molecular and organic crystals with hydrogen in our tests, none with a Hubbard U, it put 14 formation energies 0.1 eV per atom below their measured enthalpies, and made volumes 5% too small, on average. Its competing phases and elements may have used any of our builds. Put on one zero, their energies agreed within 0.13 meV per atom in nine of ten, but about one magnetic run in fifty ended in another state."}, "notes": ["The hull is built from a list of measured and predicted phases of these elements, in the same method. Most of those were relaxed by a learned potential and then loosely by DFT, which in a few left the potential's cell as it was.", "The formation energy leaves out zero-point energy, which matters with so much hydrogen, and in our tests those of compounds rich in N–H bonds lay 0.06 to 0.19 eV per atom below their measured enthalpies.", "The cohesive energy is relative to free atoms, and not to free molecules.", "An organic compound can lie far above the hull and still keep, since its bonds change only over high barriers.", "The groups are judged by their atoms' distances, and leave out bonds to metals.", "A label such as C1 counts that element's sites, in the structure's order.", "The formation energy is relative to graphite, H₂ molecules, O₂ molecules and N₂ molecules.", "Our list of phases has no other structure of this formula, so none was compared."], "caution": "Some of these results are doubtful; see the notes after them.", "values": {"formation_energy_eV_per_atom": -0.111, "energy_above_hull_meV_per_atom": 600, "cohesive_energy_eV_per_atom": 4.48, "band_gap_eV": 1.85, "gap_is_direct": false, "least_direct_gap_eV": 1.87, "density_g_per_cm3": 1.98, "volume_Å3_per_atom": 9.69, "magnetic_order": "none", "covalent_groups_of_non_metals_per_formula_unit": {"C6H2N9O8": 1, "NH4": 1}, "dimensions_of_bonding": 0, "is_polar": false, "nearest_neighbours_Å": {"H–N": 1.01, "O–N": 1.23, "N–N": 1.32, "C–N": 1.33}, "neighbours": {"C1 and C3": "1 N at 1.33 to 1.40 Å and 2 C at 1.39 to 1.42 Å", "C2, C4, C5 and C6": "2 N at 1.33 to 1.42 Å and 1 C at 1.39 to 1.42 Å", "H1, H2, H4 and H6": "1 N at 1.01 to 1.02 Å, facing 1 O at 2.04 to 2.15 Å (N–H···O 118 to 168°)", "H3 and H5": "1 N at 1.04 Å, facing 1 N at 1.85 Å (N–H···N 165 to 170°)", "O1, O2, O3, O4, O5, O6, O7 and O8": "1 N at 1.23 to 1.24 Å", "N1, N5, N6 and N9": "2 O at 1.23 to 1.24 Å (124 to 125° apart) and 1 C at 1.39 to 1.42 Å", "N2": "2 H at 1.01 Å (121° apart) and 1 C at 1.33 Å", "N3": "1 N at 1.32 Å and 2 C at 1.38 and 1.40 Å", "N4, N7 and N8": "1 N at 1.32 Å and 1 C at 1.33 to 1.35 Å (N–N–C 106 to 108°)", "N10": "4 H (2 at 1.02 and 2 at 1.04 Å)"}, "lowest_mixture_of_other_formulas": [{"formula": "C3H3O3N3", "space_group": "C2/c", "share_of_atoms": 0.578, "formation_energy_eV_per_atom": -0.711, "structure_is_from": "the Materials Project"}, {"formula": "N2", "space_group": "P4_2/mnm", "share_of_atoms": 0.178, "formation_energy_eV_per_atom": -0.047, "structure_is_from": "the Materials Project"}, {"formula": "CO2", "space_group": "Pa-3", "share_of_atoms": 0.133, "formation_energy_eV_per_atom": -1.384, "structure_is_from": "the Materials Project"}, {"formula": "NH4HCO3", "space_group": "Pccn", "share_of_atoms": 0.111, "formation_energy_eV_per_atom": -0.965, "structure_is_from": "the Materials Project"}], "energy_above_that_mixture_meV_per_atom": 600}, "measured": ["Measured at 153 K: a = 7.124 Å, b = 8.642 Å, c = 10.941 Å, α = 100.17°, β = 106.17° and γ = 102.31° (Li et al., J. Mater. Chem. A, 2014; COD 7235786). The relaxed volume is 5.0% smaller. In the measured cell, the relaxed fractional coordinates put every atom but H within 0.11 Å of its measured place, and every H within 0.19 Å. A measured place of H is often rough, above all where it was found with X-rays, which hardly see H and put it too near the atom that it is bonded to.", "Measured: volume 10.20 Å³/atom (153 K, diffraction)."], "structure": {"cell": {"a": 7.011, "b": 8.555, "c": 10.664, "alpha": 99.29, "beta": 106.33, "gamma": 102.78}, "sites": [["C", "2i", 0.0015, 0.0774, 0.3715], ["C", "2i", 0.0509, 0.0757, 0.7197], ["C", "2i", 0.1549, 0.7753, 0.1703], ["C", "2i", 0.1622, 0.6158, 0.1786], ["C", "2i", 0.2173, 0.79, 0.0585], ["C", "2i", 0.2194, 0.1314, 0.3997], ["H", "2i", 0.0622, 0.7351, 0.5203], ["H", "2i", 0.2756, 0.9053, 0.6156], ["H", "2i", 0.3842, 0.6302, 0.8773], ["H", "2i", 0.4028, 0.5504, 0.7253], ["H", "2i", 0.398, 0.4164, 0.1331], ["H", "2i", 0.4593, 0.2561, 0.1884], ["O", "2i", 0.0152, 0.5763, 0.3396], ["O", "2i", 0.141, 0.3865, 0.2613], ["O", "2i", 0.2167, 0.0543, 0.0511], ["O", "2i", 0.2699, 0.3146, 0.8617], ["O", "2i", 0.2818, 0.3637, 0.5553], ["O", "2i", 0.2992, 0.9095, 0.8984], ["O", "2i", 0.3839, 0.155, 0.7363], ["O", "2i", 0.4566, 0.6919, 0.4962], ["N", "2i", 0.104, 0.5205, 0.2662], ["N", "2i", 0.1214, 0.8498, 0.5816], ["N", "2i", 0.1278, 0.9008, 0.2602], ["N", "2i", 0.2251, 0.5456, 0.0813], ["N", "2i", 0.2451, 0.1892, 0.7769], ["N", "2i", 0.2461, 0.9262, -0.001], ["N", "2i", 0.2573, 0.6513, 0.0071], ["N", "2i", 0.2913, 0.0263, 0.3323], ["N", "2i", 0.3587, 0.2768, 0.4912], ["N", "2i", 0.4807, 0.6272, 0.8188]], "relaxed_in": "r²SCAN+rVV10", "before_relaxation": {"source": "a measured one from the Crystallography Open Database", "space_group": "P-1", "cell": {"a": 7.124, "b": 8.642, "c": 10.941, "alpha": 100.17, "beta": 106.17, "gamma": 102.31}, "sites": [["C", "2i", 0.0043, 0.0785, 0.3713], ["C", "2i", 0.0474, 0.0724, 0.7201], ["C", "2i", 0.1574, 0.7769, 0.1709], ["C", "2i", 0.1657, 0.6196, 0.1778], ["C", "2i", 0.2157, 0.7898, 0.0613], ["C", "2i", 0.2169, 0.1298, 0.3992], ["H", "2i", 0.053, 0.749, 0.523], ["H", "2i", 0.266, 0.905, 0.601], ["H", "2i", 0.39, 0.625, 0.874], ["H", "2i", 0.408, 0.559, 0.743], ["H", "2i", 0.414, 0.416, 0.139], ["H", "2i", 0.466, 0.274, 0.182], ["O", "2i", 0.0211, 0.5817, 0.3359], ["O", "2i", 0.1544, 0.3963, 0.2631], ["O", "2i", 0.216, 0.0536, 0.0585], ["O", "2i", 0.263, 0.3072, 0.8644], ["O", "2i", 0.2811, 0.361, 0.5568], ["O", "2i", 0.2928, 0.9099, 0.9047], ["O", "2i", 0.3767, 0.1509, 0.7391], ["O", "2i", 0.4642, 0.6933, 0.4988], ["N", "2i", 0.1114, 0.5267, 0.2651], ["N", "2i", 0.1185, 0.8487, 0.5814], ["N", "2i", 0.1279, 0.9018, 0.2606], ["N", "2i", 0.2263, 0.5475, 0.0821], ["N", "2i", 0.2391, 0.1844, 0.7788], ["N", "2i", 0.2431, 0.9261, 0.0041], ["N", "2i", 0.2565, 0.6534, 0.0092], ["N", "2i", 0.2908, 0.027, 0.3339], ["N", "2i", 0.3562, 0.276, 0.4914], ["N", "2i", 0.4775, 0.6245, 0.8257]]}}, "notes_on_the_results": {"notes": ["DFT reaches this structure both by itself and after a learned potential has taken the relaxation's first steps. No distortion of lower symmetry was looked for, except any that an order of spins or orbitals brings, so the crystal may be unstable against one.", "The strongest bonds, judged by their lengths, form separate C₆H₂O₈N₉ and NH₄ groups, and the shortest contact between those is H–N at 1.85 Å. Between atoms other than H it is O–O at 2.73 Å.", "The relaxed crystal is itself among the listed phases, and the Materials Project or the COD lists a sample in its space group.", "No moments survive from a start with parallel spins.", "The band gap is indirect, from a point near k = (−0.57, 0.28, 0.09) to a point near k = (0.28, −0.11, 0.35). The least direct gap lies at the zone-boundary point k = (0.5, 0, 0). Here k is in the reciprocal axes of the conventional cell.", "In our tests on crystals of molecules, so narrow a gap in r²SCAN+rVV10 was typically 25 to 40% narrower than HSE06's, which may itself be too narrow."]}, "run_times": {"relaxation_and_ground_state": ["The learned potential PET-MAD, first guess at the structure, which DFT may not use (60 atoms): 56 s on 4 vCPUs (AMD EPYC).", "r²SCAN+rVV10 single point, 2 runs (60 atoms, 18 k-points, spin-polarised): 20 to 28 s each on 16 vCPUs (Intel Xeon).", "r²SCAN+rVV10 relaxation, 4 runs (60 atoms): from 13 s (12 k-points, 8 steps) to 66 s (18 k-points, 14 steps) on 16 vCPUs, summing to 2.4 min.", "r²SCAN+rVV10 single point with band energies, 2 runs (60 atoms, 18 k-points): 24 s (bands at 39 k-points) and 56 s (bands at 77 k-points) on 16 vCPUs (Intel Xeon).", "Together these used 76 vCPU-minutes."]}}